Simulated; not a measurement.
{"series": "A molecule breaks one of a surface atom's bonds (the etchant: HF; the surface: α-cristobalite SiO₂(101) with 4.9 single silanols per nm²; the site: 1; the bond: to *CH₂ (a back bond); the atom's end groups: F(CH₃)₂; the atom's bonds to the solid: 1; the added atom: Si through CH₂)", "what_changes": "the proton's relay", "about": "These values are gathered from the members' own records, and the series may have further members that aren't given here. A pair of members is compared in the methods that have both. The methods disagree on it if two put it in opposite orders, each by more than any stated margin, and it's otherwise too close to tell if one is within that margin. Signs are counted likewise. A percentage is null where the mean size is within the margin. Agreement between methods doesn't show that they're right.", "quantities": [{"quantity": "the barrier from the lowest earlier minimum on the surface to the saddle, in eV", "methods_and_checks": ["Plane-wave PAW DFT on slabs in VASP 6.6.1, with no zero-point terms. A learned potential proposed the structures, r²SCAN+rVV10 converged them, and any other method is a single point on those. Where 17 saddles from the same search were set against experiments, mostly for small molecules on silicon and metals, r²SCAN+rVV10's energy from the gas was off by 0.38 eV on average (70% of their mean size), and too low in 16. Against seven measured activation energies of eliminations from silanes, halodisilanes and germanes in the gas, r²SCAN+rVV10 with zero-point terms was off by 0.18 eV on average (8%), and missed our mark on the changes between like reactions (0.28 eV off, or about 100% of their mean size). On those molecules ωB97M-V (7%) and CCSD(T) (5%) met our marks. The highest step of one atom's removal didn't predict the measured activation energies of eight whole etches of Si and SiO₂, and missed our mark. Three of those, all by halogens or their atoms, had a stage for which no path to a stable product was found, and the other five were off by 0.8 eV on average (about 80%). These checks, and any counts of repeated searches, are from calculations in our DFT code, another code. The quickest 26 of 28 steps that were searched afresh in both codes had the same sort of outcome, though in one a search found only a part of the path. Their r²SCAN+rVV10 barriers and other energies differed by a mean 0.018 eV (under 2%), and by at most 0.05 eV but for two reaction energies (0.13 and 0.28 eV), whose searches probably found different products. The other 2 weren't compared. RPBE has no dispersion term, so can put a state that dispersion binds, as it does a large adsorbed molecule, far too high. The methods' agreement is therefore also counted without it. A value “on a cluster” is a hybrid's on the slab, corrected to the named method on a cluster that is cut from it, and so isn't independent of that hybrid's."], "members": [{"member": "H₂O", "r²SCAN+rVV10": 1.9, "CCSD(T) on a cluster": 2.21, "HSE06-D3(BJ)": 2.1, "rev-vdW-DF2": 1.92, "RPBE": 2.26, "ωB97M-V on a cluster": 2.05}, {"member": "NH₃", "note": "Its own record lists a doubt. In its adsorbed state a proton is shared or has passed to a base.", "r²SCAN+rVV10": 1.65, "CCSD(T) on a cluster": 1.67, "HSE06-D3(BJ)": 1.71, "rev-vdW-DF2": 1.67, "RPBE": 1.87, "ωB97M-V on a cluster": 1.64}, {"member": "none", "r²SCAN+rVV10": 1.88, "HSE06-D3(BJ)": 2.02, "rev-vdW-DF2": 1.84, "RPBE": 2.03}], "agreement": {"margin": 0.03, "all methods but CCSD(T) on a cluster and RPBE and ωB97M-V on a cluster": {"on_each_member's_sign": {"agree": 3, "disagree": 0}, "on_each_pair's_order": {"agree": 2, "disagree": 0, "too_close_to_tell": 1}}, "all methods": {"on_each_member's_sign": {"agree": 3, "disagree": 0}, "on_each_pair's_order": {"agree": 2, "disagree": 0, "too_close_to_tell": 1}}, "HSE06-D3(BJ) against r²SCAN+rVV10": {"on_each_member's_sign": {"agree": 3, "disagree": 0}, "on_each_pair's_order": {"agree": 2, "disagree": 0, "too_close_to_tell": 1}, "mean_difference": 0.133, "mean_absolute_difference_as_percent_of_the_mean_size": 7.4, "mean_absolute_difference_in_changes_between_members_as_percent_of_their_mean_size": 56.0}, "rev-vdW-DF2 against r²SCAN+rVV10": {"on_each_member's_sign": {"agree": 3, "disagree": 0}, "on_each_pair's_order": {"agree": 2, "disagree": 0, "too_close_to_tell": 1}, "mean_difference": 0.0, "mean_absolute_difference_as_percent_of_the_mean_size": 1.5, "mean_absolute_difference_in_changes_between_members_as_percent_of_their_mean_size": 24.0}, "RPBE against r²SCAN+rVV10": {"on_each_member's_sign": {"agree": 3, "disagree": 0}, "on_each_pair's_order": {"agree": 2, "disagree": 0, "too_close_to_tell": 1}, "mean_difference": 0.243, "mean_absolute_difference_as_percent_of_the_mean_size": 13.4, "mean_absolute_difference_in_changes_between_members_as_percent_of_their_mean_size": 84.0}, "CCSD(T) on a cluster against r²SCAN+rVV10": {"on_each_member's_sign": {"agree": 2, "disagree": 0}, "on_each_pair's_order": {"agree": 1, "disagree": 0}, "mean_difference": 0.165, "mean_absolute_difference_as_percent_of_the_mean_size": 9.3, "mean_absolute_difference_in_changes_between_members_as_percent_of_their_mean_size": 116.0}, "ωB97M-V on a cluster against r²SCAN+rVV10": {"on_each_member's_sign": {"agree": 2, "disagree": 0}, "on_each_pair's_order": {"agree": 1, "disagree": 0}, "mean_difference": 0.07, "mean_absolute_difference_as_percent_of_the_mean_size": 4.5, "mean_absolute_difference_in_changes_between_members_as_percent_of_their_mean_size": 64.0}}}, {"quantity": "the largest rise on the whole way from the reactants to the products, any desorption included, in eV", "methods_and_checks": ["Plane-wave PAW DFT on slabs in VASP 6.6.1, with no zero-point terms. A learned potential proposed the structures, r²SCAN+rVV10 converged them, and any other method is a single point on those. Where 17 saddles from the same search were set against experiments, mostly for small molecules on silicon and metals, r²SCAN+rVV10's energy from the gas was off by 0.38 eV on average (70% of their mean size), and too low in 16. Against seven measured activation energies of eliminations from silanes, halodisilanes and germanes in the gas, r²SCAN+rVV10 with zero-point terms was off by 0.18 eV on average (8%), and missed our mark on the changes between like reactions (0.28 eV off, or about 100% of their mean size). On those molecules ωB97M-V (7%) and CCSD(T) (5%) met our marks. The highest step of one atom's removal didn't predict the measured activation energies of eight whole etches of Si and SiO₂, and missed our mark. Three of those, all by halogens or their atoms, had a stage for which no path to a stable product was found, and the other five were off by 0.8 eV on average (about 80%). These checks, and any counts of repeated searches, are from calculations in our DFT code, another code. The quickest 26 of 28 steps that were searched afresh in both codes had the same sort of outcome, though in one a search found only a part of the path. Their r²SCAN+rVV10 barriers and other energies differed by a mean 0.018 eV (under 2%), and by at most 0.05 eV but for two reaction energies (0.13 and 0.28 eV), whose searches probably found different products. The other 2 weren't compared. RPBE has no dispersion term, so can put a state that dispersion binds, as it does a large adsorbed molecule, far too high. The methods' agreement is therefore also counted without it. A value “on a cluster” is a hybrid's on the slab, corrected to the named method on a cluster that is cut from it, and so isn't independent of that hybrid's."], "members": [{"member": "H₂O", "r²SCAN+rVV10": 1.9, "CCSD(T) on a cluster": 2.21, "HSE06-D3(BJ)": 2.1, "rev-vdW-DF2": 1.92, "RPBE": 2.26, "ωB97M-V on a cluster": 2.05}, {"member": "NH₃", "note": "Its own record lists a doubt. In its adsorbed state a proton is shared or has passed to a base.", "r²SCAN+rVV10": 1.65, "CCSD(T) on a cluster": 1.67, "HSE06-D3(BJ)": 1.71, "rev-vdW-DF2": 1.67, "RPBE": 1.87, "ωB97M-V on a cluster": 1.64}, {"member": "none", "r²SCAN+rVV10": 1.88, "HSE06-D3(BJ)": 2.02, "rev-vdW-DF2": 1.84, "RPBE": 2.03}], "agreement": {"margin": 0.03, "all methods but CCSD(T) on a cluster and RPBE and ωB97M-V on a cluster": {"on_each_member's_sign": {"agree": 3, "disagree": 0}, "on_each_pair's_order": {"agree": 2, "disagree": 0, "too_close_to_tell": 1}}, "all methods": {"on_each_member's_sign": {"agree": 3, "disagree": 0}, "on_each_pair's_order": {"agree": 2, "disagree": 0, "too_close_to_tell": 1}}, "HSE06-D3(BJ) against r²SCAN+rVV10": {"on_each_member's_sign": {"agree": 3, "disagree": 0}, "on_each_pair's_order": {"agree": 2, "disagree": 0, "too_close_to_tell": 1}, "mean_difference": 0.133, "mean_absolute_difference_as_percent_of_the_mean_size": 7.4, "mean_absolute_difference_in_changes_between_members_as_percent_of_their_mean_size": 56.0}, "rev-vdW-DF2 against r²SCAN+rVV10": {"on_each_member's_sign": {"agree": 3, "disagree": 0}, "on_each_pair's_order": {"agree": 2, "disagree": 0, "too_close_to_tell": 1}, "mean_difference": 0.0, "mean_absolute_difference_as_percent_of_the_mean_size": 1.5, "mean_absolute_difference_in_changes_between_members_as_percent_of_their_mean_size": 24.0}, "RPBE against r²SCAN+rVV10": {"on_each_member's_sign": {"agree": 3, "disagree": 0}, "on_each_pair's_order": {"agree": 2, "disagree": 0, "too_close_to_tell": 1}, "mean_difference": 0.243, "mean_absolute_difference_as_percent_of_the_mean_size": 13.4, "mean_absolute_difference_in_changes_between_members_as_percent_of_their_mean_size": 84.0}, "CCSD(T) on a cluster against r²SCAN+rVV10": {"on_each_member's_sign": {"agree": 2, "disagree": 0}, "on_each_pair's_order": {"agree": 1, "disagree": 0}, "mean_difference": 0.165, "mean_absolute_difference_as_percent_of_the_mean_size": 9.3, "mean_absolute_difference_in_changes_between_members_as_percent_of_their_mean_size": 116.0}, "ωB97M-V on a cluster against r²SCAN+rVV10": {"on_each_member's_sign": {"agree": 2, "disagree": 0}, "on_each_pair's_order": {"agree": 1, "disagree": 0}, "mean_difference": 0.07, "mean_absolute_difference_as_percent_of_the_mean_size": 4.5, "mean_absolute_difference_in_changes_between_members_as_percent_of_their_mean_size": 64.0}}}, {"quantity": "the saddle's energy from the gas, in eV", "methods_and_checks": ["Plane-wave PAW DFT on slabs in VASP 6.6.1, with no zero-point terms. A learned potential proposed the structures, r²SCAN+rVV10 converged them, and any other method is a single point on those. Where 17 saddles from the same search were set against experiments, mostly for small molecules on silicon and metals, r²SCAN+rVV10's energy from the gas was off by 0.38 eV on average (70% of their mean size), and too low in 16. Against seven measured activation energies of eliminations from silanes, halodisilanes and germanes in the gas, r²SCAN+rVV10 with zero-point terms was off by 0.18 eV on average (8%), and missed our mark on the changes between like reactions (0.28 eV off, or about 100% of their mean size). On those molecules ωB97M-V (7%) and CCSD(T) (5%) met our marks. The highest step of one atom's removal didn't predict the measured activation energies of eight whole etches of Si and SiO₂, and missed our mark. Three of those, all by halogens or their atoms, had a stage for which no path to a stable product was found, and the other five were off by 0.8 eV on average (about 80%). These checks, and any counts of repeated searches, are from calculations in our DFT code, another code. The quickest 26 of 28 steps that were searched afresh in both codes had the same sort of outcome, though in one a search found only a part of the path. Their r²SCAN+rVV10 barriers and other energies differed by a mean 0.018 eV (under 2%), and by at most 0.05 eV but for two reaction energies (0.13 and 0.28 eV), whose searches probably found different products. The other 2 weren't compared. RPBE has no dispersion term, so can put a state that dispersion binds, as it does a large adsorbed molecule, far too high. The methods' agreement is therefore also counted without it. A value “on a cluster” is a hybrid's on the slab, corrected to the named method on a cluster that is cut from it, and so isn't independent of that hybrid's."], "members": [{"member": "H₂O", "r²SCAN+rVV10": 0.55, "CCSD(T) on a cluster": 1.05, "HSE06-D3(BJ)": 0.84, "rev-vdW-DF2": 0.65, "RPBE": 1.48, "ωB97M-V on a cluster": 0.85}, {"member": "NH₃", "note": "Its own record lists a doubt. In its adsorbed state a proton is shared or has passed to a base.", "r²SCAN+rVV10": 0.0, "CCSD(T) on a cluster": 0.33, "HSE06-D3(BJ)": 0.2, "rev-vdW-DF2": 0.11, "RPBE": 0.92, "ωB97M-V on a cluster": 0.22}, {"member": "none", "r²SCAN+rVV10": 1.13, "CCSD(T) on a cluster": 1.49, "HSE06-D3(BJ)": 1.31, "rev-vdW-DF2": 1.13, "RPBE": 1.5, "ωB97M-V on a cluster": 1.33}], "agreement": {"margin": 0.03, "all methods but CCSD(T) on a cluster and RPBE and ωB97M-V on a cluster": {"on_each_member's_sign": {"agree": 2, "disagree": 0, "too_close_to_tell": 1}, "on_each_pair's_order": {"agree": 3, "disagree": 0}}, "all methods": {"on_each_member's_sign": {"agree": 2, "disagree": 0, "too_close_to_tell": 1}, "on_each_pair's_order": {"agree": 2, "disagree": 0, "too_close_to_tell": 1}}, "HSE06-D3(BJ) against r²SCAN+rVV10": {"on_each_member's_sign": {"agree": 2, "disagree": 0, "too_close_to_tell": 1}, "on_each_pair's_order": {"agree": 3, "disagree": 0}, "mean_difference": 0.223, "mean_absolute_difference_as_percent_of_the_mean_size": 39.9, "mean_absolute_difference_in_changes_between_members_as_percent_of_their_mean_size": 9.7}, "rev-vdW-DF2 against r²SCAN+rVV10": {"on_each_member's_sign": {"agree": 2, "disagree": 0, "too_close_to_tell": 1}, "on_each_pair's_order": {"agree": 3, "disagree": 0}, "mean_difference": 0.07, "mean_absolute_difference_as_percent_of_the_mean_size": 12.5, "mean_absolute_difference_in_changes_between_members_as_percent_of_their_mean_size": 9.7}, "CCSD(T) on a cluster against r²SCAN+rVV10": {"on_each_member's_sign": {"agree": 2, "disagree": 0, "too_close_to_tell": 1}, "on_each_pair's_order": {"agree": 3, "disagree": 0}, "mean_difference": 0.397, "mean_absolute_difference_as_percent_of_the_mean_size": 70.8, "mean_absolute_difference_in_changes_between_members_as_percent_of_their_mean_size": 15.0}, "RPBE against r²SCAN+rVV10": {"on_each_member's_sign": {"agree": 2, "disagree": 0, "too_close_to_tell": 1}, "on_each_pair's_order": {"agree": 2, "disagree": 0, "too_close_to_tell": 1}, "mean_difference": 0.74, "mean_absolute_difference_as_percent_of_the_mean_size": 132.1, "mean_absolute_difference_in_changes_between_members_as_percent_of_their_mean_size": 49.6}, "ωB97M-V on a cluster against r²SCAN+rVV10": {"on_each_member's_sign": {"agree": 2, "disagree": 0, "too_close_to_tell": 1}, "on_each_pair's_order": {"agree": 3, "disagree": 0}, "mean_difference": 0.24, "mean_absolute_difference_as_percent_of_the_mean_size": 42.9, "mean_absolute_difference_in_changes_between_members_as_percent_of_their_mean_size": 8.8}}}, {"quantity": "the adsorption energy, in eV", "methods_and_checks": ["Plane-wave PAW DFT on slabs in VASP 6.6.1, with no zero-point terms. A learned potential proposed the structures, r²SCAN+rVV10 converged them, and any other method is a single point on those. Where 17 saddles from the same search were set against experiments, mostly for small molecules on silicon and metals, r²SCAN+rVV10's energy from the gas was off by 0.38 eV on average (70% of their mean size), and too low in 16. Against seven measured activation energies of eliminations from silanes, halodisilanes and germanes in the gas, r²SCAN+rVV10 with zero-point terms was off by 0.18 eV on average (8%), and missed our mark on the changes between like reactions (0.28 eV off, or about 100% of their mean size). On those molecules ωB97M-V (7%) and CCSD(T) (5%) met our marks. The highest step of one atom's removal didn't predict the measured activation energies of eight whole etches of Si and SiO₂, and missed our mark. Three of those, all by halogens or their atoms, had a stage for which no path to a stable product was found, and the other five were off by 0.8 eV on average (about 80%). These checks, and any counts of repeated searches, are from calculations in our DFT code, another code. The quickest 26 of 28 steps that were searched afresh in both codes had the same sort of outcome, though in one a search found only a part of the path. Their r²SCAN+rVV10 barriers and other energies differed by a mean 0.018 eV (under 2%), and by at most 0.05 eV but for two reaction energies (0.13 and 0.28 eV), whose searches probably found different products. The other 2 weren't compared. RPBE has no dispersion term, so can put a state that dispersion binds, as it does a large adsorbed molecule, far too high. The methods' agreement is therefore also counted without it. A value “on a cluster” is a hybrid's on the slab, corrected to the named method on a cluster that is cut from it, and so isn't independent of that hybrid's."], "members": [{"member": "H₂O", "r²SCAN+rVV10": -1.35, "CCSD(T) on a cluster": -1.16, "HSE06-D3(BJ)": -1.25, "rev-vdW-DF2": -1.28, "RPBE": -0.79, "ωB97M-V on a cluster": -1.21}, {"member": "NH₃", "note": "Its own record lists a doubt. In its adsorbed state a proton is shared or has passed to a base.", "r²SCAN+rVV10": -1.65, "CCSD(T) on a cluster": -1.34, "HSE06-D3(BJ)": -1.51, "rev-vdW-DF2": -1.57, "RPBE": -0.88, "ωB97M-V on a cluster": -1.42}, {"member": "none", "r²SCAN+rVV10": -0.75, "HSE06-D3(BJ)": -0.71, "rev-vdW-DF2": -0.71, "RPBE": -0.52}], "agreement": {"margin": 0.03, "all methods but CCSD(T) on a cluster and RPBE and ωB97M-V on a cluster": {"on_each_member's_sign": {"agree": 3, "disagree": 0}, "on_each_pair's_order": {"agree": 3, "disagree": 0}}, "all methods": {"on_each_member's_sign": {"agree": 3, "disagree": 0}, "on_each_pair's_order": {"agree": 3, "disagree": 0}}, "HSE06-D3(BJ) against r²SCAN+rVV10": {"on_each_member's_sign": {"agree": 3, "disagree": 0}, "on_each_pair's_order": {"agree": 3, "disagree": 0}, "mean_difference": 0.0933, "mean_absolute_difference_as_percent_of_the_mean_size": 7.5, "mean_absolute_difference_in_changes_between_members_as_percent_of_their_mean_size": 11.1}, "rev-vdW-DF2 against r²SCAN+rVV10": {"on_each_member's_sign": {"agree": 3, "disagree": 0}, "on_each_pair's_order": {"agree": 3, "disagree": 0}, "mean_difference": 0.0633, "mean_absolute_difference_as_percent_of_the_mean_size": 5.1, "mean_absolute_difference_in_changes_between_members_as_percent_of_their_mean_size": 4.4}, "RPBE against r²SCAN+rVV10": {"on_each_member's_sign": {"agree": 3, "disagree": 0}, "on_each_pair's_order": {"agree": 3, "disagree": 0}, "mean_difference": 0.52, "mean_absolute_difference_as_percent_of_the_mean_size": 41.6, "mean_absolute_difference_in_changes_between_members_as_percent_of_their_mean_size": 60.0}, "CCSD(T) on a cluster against r²SCAN+rVV10": {"on_each_member's_sign": {"agree": 2, "disagree": 0}, "on_each_pair's_order": {"agree": 1, "disagree": 0}, "mean_difference": 0.25, "mean_absolute_difference_as_percent_of_the_mean_size": 16.7, "mean_absolute_difference_in_changes_between_members_as_percent_of_their_mean_size": 40.0}, "ωB97M-V on a cluster against r²SCAN+rVV10": {"on_each_member's_sign": {"agree": 2, "disagree": 0}, "on_each_pair's_order": {"agree": 1, "disagree": 0}, "mean_difference": 0.185, "mean_absolute_difference_as_percent_of_the_mean_size": 12.3, "mean_absolute_difference_in_changes_between_members_as_percent_of_their_mean_size": 30.0}}}, {"quantity": "the reaction energy, in eV", "methods_and_checks": ["Plane-wave PAW DFT on slabs in VASP 6.6.1, with no zero-point terms. A learned potential proposed the structures, r²SCAN+rVV10 converged them, and any other method is a single point on those. Where 17 saddles from the same search were set against experiments, mostly for small molecules on silicon and metals, r²SCAN+rVV10's energy from the gas was off by 0.38 eV on average (70% of their mean size), and too low in 16. Against seven measured activation energies of eliminations from silanes, halodisilanes and germanes in the gas, r²SCAN+rVV10 with zero-point terms was off by 0.18 eV on average (8%), and missed our mark on the changes between like reactions (0.28 eV off, or about 100% of their mean size). On those molecules ωB97M-V (7%) and CCSD(T) (5%) met our marks. The highest step of one atom's removal didn't predict the measured activation energies of eight whole etches of Si and SiO₂, and missed our mark. Three of those, all by halogens or their atoms, had a stage for which no path to a stable product was found, and the other five were off by 0.8 eV on average (about 80%). These checks, and any counts of repeated searches, are from calculations in our DFT code, another code. The quickest 26 of 28 steps that were searched afresh in both codes had the same sort of outcome, though in one a search found only a part of the path. Their r²SCAN+rVV10 barriers and other energies differed by a mean 0.018 eV (under 2%), and by at most 0.05 eV but for two reaction energies (0.13 and 0.28 eV), whose searches probably found different products. The other 2 weren't compared. RPBE has no dispersion term, so can put a state that dispersion binds, as it does a large adsorbed molecule, far too high. The methods' agreement is therefore also counted without it. A value “on a cluster” is a hybrid's on the slab, corrected to the named method on a cluster that is cut from it, and so isn't independent of that hybrid's. A relay comes back unchanged, so it can't change this energy. Any differences here only show which forms of the surface and the product each case's search found."], "members": [{"member": "H₂O", "note": "It's to the lowest product found. The path's own is -1.11 eV in r²SCAN+rVV10.", "r²SCAN+rVV10": -1.17, "HSE06-D3(BJ)": -1.0, "rev-vdW-DF2": -1.1, "RPBE": -1.57}, {"member": "NH₃", "note": "Its own record lists a doubt. In its adsorbed state a proton is shared or has passed to a base.", "r²SCAN+rVV10": -1.16, "CCSD(T) on a cluster": -1.1, "HSE06-D3(BJ)": -1.0, "rev-vdW-DF2": -1.1, "RPBE": -1.56, "ωB97M-V on a cluster": -1.08}, {"member": "none", "r²SCAN+rVV10": -1.17, "CCSD(T) on a cluster": -1.1, "HSE06-D3(BJ)": -1.0, "rev-vdW-DF2": -1.1, "RPBE": -1.57, "ωB97M-V on a cluster": -1.08}], "agreement": {"margin": 0.03, "all methods but RPBE and CCSD(T) on a cluster and ωB97M-V on a cluster": {"on_each_member's_sign": {"agree": 3, "disagree": 0}, "on_each_pair's_order": {"agree": 0, "disagree": 0, "too_close_to_tell": 3}}, "all methods": {"on_each_member's_sign": {"agree": 3, "disagree": 0}, "on_each_pair's_order": {"agree": 0, "disagree": 0, "too_close_to_tell": 3}}, "HSE06-D3(BJ) against r²SCAN+rVV10": {"on_each_member's_sign": {"agree": 3, "disagree": 0}, "on_each_pair's_order": {"agree": 0, "disagree": 0, "too_close_to_tell": 3}, "mean_difference": 0.167, "mean_absolute_difference_as_percent_of_the_mean_size": 14.3, "mean_absolute_difference_in_changes_between_members_as_percent_of_their_mean_size": null}, "rev-vdW-DF2 against r²SCAN+rVV10": {"on_each_member's_sign": {"agree": 3, "disagree": 0}, "on_each_pair's_order": {"agree": 0, "disagree": 0, "too_close_to_tell": 3}, "mean_difference": 0.0667, "mean_absolute_difference_as_percent_of_the_mean_size": 5.7, "mean_absolute_difference_in_changes_between_members_as_percent_of_their_mean_size": null}, "RPBE against r²SCAN+rVV10": {"on_each_member's_sign": {"agree": 3, "disagree": 0}, "on_each_pair's_order": {"agree": 0, "disagree": 0, "too_close_to_tell": 3}, "mean_difference": -0.4, "mean_absolute_difference_as_percent_of_the_mean_size": 34.3, "mean_absolute_difference_in_changes_between_members_as_percent_of_their_mean_size": null}, "CCSD(T) on a cluster against r²SCAN+rVV10": {"on_each_member's_sign": {"agree": 2, "disagree": 0}, "on_each_pair's_order": {"agree": 0, "disagree": 0, "too_close_to_tell": 1}, "mean_difference": 0.065, "mean_absolute_difference_as_percent_of_the_mean_size": 5.6, "mean_absolute_difference_in_changes_between_members_as_percent_of_their_mean_size": null}, "ωB97M-V on a cluster against r²SCAN+rVV10": {"on_each_member's_sign": {"agree": 2, "disagree": 0}, "on_each_pair's_order": {"agree": 0, "disagree": 0, "too_close_to_tell": 1}, "mean_difference": 0.085, "mean_absolute_difference_as_percent_of_the_mean_size": 7.3, "mean_absolute_difference_in_changes_between_members_as_percent_of_their_mean_size": null}}}]}